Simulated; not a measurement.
{"material": "Pm-3m ScAl₃(100) on Pm-3m LaZn(110)", "family": "joints between two conductors", "design": {"substrate": "LaZn", "film": "ScAl3", "fit": 1}, "method": "One abrupt interface between two stoichiometric slabs in vacuum, at 0 K, with the film strained to the substrate. Indices are on the axes of each space group's standard setting. Each crystal was relaxed beforehand in r²SCAN+rVV10 in VASP. The learned potential PET-MAD ranked its faces and endings, and with D3 chose the arrangement, and but for magnetic metals and some other magnets set the film's thinning and inner displacements and each slab's far face, which DFT holds as they are. r²SCAN+rVV10 in our DFT code (PAW, 480 eV, dipole correction) relaxed up to 6 Å on each side of the interface, and the same atoms of each slab alone, for up to three pairs of endings. The values are those of the pair with the highest work of separation less the cost of its two cuts, which is the potential's less what the bare slabs gain in DFT.", "check_against_measurements": {"summary": "The works were compared with published values for 30 pairs. The 6 pairs of solid elements, whose values rest on estimated surface energies, were 0.27 J/m² off (root mean square), but the 24 of a metal on a carbide, nitride or boride, mostly measured as liquid drops and then raised by 28% (the median by which the solid metals' calculated surface energies exceed their liquids' measured surface tensions), were 1.3 J/m² too high on average, and their differences hardly beat predicting none (1.15 against 1.26 J/m²). The work functions of 41 faces, nearly all of elements, were 0.31 eV off, and 0.11 eV too low on average. Works between other compounds, and the distance, are unchecked. About a fifth of the library was added after this comparison: most of its magnets, ordered alloys and semimetals, every crystal of over 24 atoms, and those with Pr, Nd or a noble gas.", "properties": {"work of separation": {"bar": "missed, with an error in a change of 1.18 J/m², against a bar of 0.45 and 1.44 for predicting no change", "least_change_taken_as_resolved": "1.45 J/m²"}, "contact potential": {"bar": "missed, with an error in a change of 0.41 eV, against a bar of 0.30 and 0.82 for predicting no change", "least_change_taken_as_resolved": "0.45 eV"}}}, "warnings": ["Nothing tests how far the two crystals would react in time, or whether this interface could be grown. Other faces, endings or oxygen contents can give very different values."], "caution": "Some of these results are doubtful; see the notes after them.", "substrate": {"formula": "LaZn", "space_group": "Pm-3m", "lattice_lengths_A": [3.736, 3.736, 3.736], "face": "(110)", "cells_in_the_ending": 1, "outer_planes_before_relaxing": "LaZn, LaZn at 2.6 Å", "on_the_relaxed_bare_face": "each element's outermost atom lies at a depth of 0.0 Å for La and 0.1 Å for Zn", "bare_work_function_eV": 3.2}, "film": {"formula": "ScAl3", "space_group": "Pm-3m", "lattice_lengths_A": [4.079, 4.079, 4.079], "face": "(100)", "cells_in_the_ending": 1, "outer_planes_before_relaxing": "Al₂, ScAl at 2.0 Å", "on_the_relaxed_bare_face": "each element's outermost atom lies at a depth of 0.0 Å for Al and 2.1 Å for Sc", "note": "The lattice lengths are the unstrained crystal's, and the bare levels the strained film's.", "bare_work_function_eV": 4.42}, "fit": "6 cells of ScAl₃(100) on 5 of LaZn(110), with [012] along [1-1-2], in 98.7 Å² and 122 atoms; the film is strained by +2.4% and −3.5% in the plane and +0.5% along its normal", "values": {"work_of_separation_J_per_m2": 2.25, "shortest_distance_across_A": 2.59, "contact_potential_eV": 1.22}, "standard_errors": {}, "definitions": {"work_of_separation_J_per_m2": "The energy to part the interface into two relaxed slabs, with the film still strained.", "shortest_distance_across_A": "The shortest distance between an atom of the substrate and one of the film.", "contact_potential_eV": "The film's work function less the substrate's, on the bare faces that join."}, "search": ["the learned potential PET-MAD, with D3's dispersion, relaxed 32 placings of 2 pairs of endings, and has a work of separation of 2.46 J/m² for this one", "LaZn ends, before relaxing and in one cell of its face, in LaZn, LaZn at 2.6 Å", "ScAl₃ ends, before relaxing and in one cell of its face, in Al₂, ScAl at 2.0 Å"], "other_endings": ["in the same DFT with ScAl₃ ending in ScAl, Al₂ at 2.0 Å, which ranks 0.47 J/m² behind: contact potential +0.56 eV and work of separation 1.74 J/m², with a bare work function of 3.75 eV for ScAl₃ and Al–Zn nearest across (its joined cell's furthest atom, of Zn, moved 0.86 Å)"], "bonding": "shortest distance across 2.59 Å (Al–Zn, the film's atom first); contacts within 1.17 times their covalent radii and 0.7 Å of both atoms' shortest: Al–Zn 13.2 per nm² at 2.59–2.84 Å, Al–La 16.2 per nm² at 2.99–3.52 Å", "structure": {"cell_A": [[-7.473, 5.284, 0.0], [-3.736, -10.568, 0.0], [0.0, 0.0, 38.4]], "symbols": "La Zn La Zn La Zn La Zn La Zn La Zn La Zn La Zn La Zn La Zn La Zn La Zn La Zn La Zn La Zn La Zn La Zn La Zn La Zn La Zn La Zn La Zn La Zn La Zn La Zn Sc Al Al Al Sc Al Al Al Sc Al Al Al Sc Al Al Al Sc Al Al Al Sc Al Al Al Sc Al Al Al Sc Al Al Al Sc Al Al Al Sc Al Al Al Sc Al Al Al Sc Al Al Al Sc Al Al Al Sc Al Al Al Sc Al Al Al Sc Al Al Al Sc Al Al Al Sc Al Al Al", "substrate_atoms": 50, "positions_from_the_learned_potential_A": [[-7.47, -5.3, 7.62], [-5.6, -2.66, 7.75], [-7.47, -2.64, 10.3], [-5.6, -5.28, 10.13], [-7.47, -5.28, 12.85], [-5.6, -2.64, 12.85], [-7.54, -2.72, 15.55], [-5.59, -5.42, 15.28], [-6.81, -5.78, 17.98], [-5.89, -3.04, 18.49], [-7.47, -0.01, 7.62], [-5.6, 2.63, 7.75], [-7.47, 2.64, 10.3], [-5.6, 0.0, 10.13], [-7.47, -0.0, 12.85], [-5.6, 2.64, 12.85], [-7.79, 2.89, 15.5], [-5.64, 0.03, 15.22], [-7.22, 0.23, 17.8], [-6.1, 3.54, 18.17], [-3.74, -5.3, 7.62], [-1.86, -2.66, 7.75], [-3.73, -2.64, 10.3], [-9.34, 0.0, 10.13], [-3.74, -5.28, 12.85], [-1.87, -2.64, 12.85], [-4.02, -2.77, 15.54], [-9.28, 0.06, 15.3], [-3.01, -4.84, 18.14], [-1.41, -2.04, 18.42], [-3.74, -0.01, 7.62], [-5.6, -7.94, 7.75], [-7.47, -7.93, 10.3], [-1.86, 0.0, 10.13], [-3.74, -0.0, 12.85], [-5.6, -7.93, 12.85], [-4.0, 2.63, 15.58], [-2.04, 0.13, 15.41], [-4.15, -0.69, 17.91], [-3.78, 2.05, 18.79], [-7.47, 5.27, 7.62], [-9.34, -2.66, 7.75], [-3.73, -7.93, 10.3], [-9.34, -5.28, 10.13], [0.0, 0.0, 12.85], [-9.34, -2.64, 12.85], [-3.69, -7.85, 15.41], [-9.47, -5.28, 15.92], [-4.38, -9.49, 18.1], [-8.88, -2.66, 18.41], [-4.58, -9.52, 30.76], [-3.65, 1.93, 30.78], [-5.51, -7.75, 28.74], [-2.71, 0.17, 28.75], [-4.58, -9.52, 26.67], [-3.65, 1.93, 26.67], [-5.52, -7.76, 24.62], [-2.7, 0.17, 24.62], [-4.61, -9.52, 22.55], [-3.65, 1.95, 22.49], [-5.52, -7.65, 20.44], [-2.64, 0.15, 20.46], [-2.71, -4.23, 30.76], [-5.52, -3.35, 30.78], [-3.64, -2.47, 28.74], [-4.58, -5.11, 28.75], [-2.71, -4.24, 26.67], [-5.51, -3.36, 26.67], [-3.63, -2.49, 24.62], [-4.58, -5.11, 24.63], [-2.74, -4.26, 22.56], [-5.54, -3.32, 22.55], [-3.59, -2.53, 20.41], [-4.8, -5.05, 20.55], [-4.58, -0.71, 30.76], [-7.38, 0.17, 30.78], [-5.51, 1.05, 28.74], [-6.45, -1.59, 28.75], [-4.58, -0.71, 26.67], [-7.38, 0.17, 26.67], [-5.5, 1.04, 24.62], [-6.43, -1.59, 24.63], [-4.5, -0.72, 22.59], [-7.35, 0.15, 22.57], [-5.52, 1.06, 20.47], [-6.37, -1.51, 20.5], [-6.45, 2.81, 30.76], [-1.78, -1.59, 30.78], [-7.38, 4.57, 28.74], [-8.32, 1.93, 28.75], [-6.45, 2.81, 26.67], [-1.78, -1.59, 26.67], [-7.4, 4.57, 24.62], [-8.32, 1.93, 24.62], [-6.44, 2.8, 22.62], [-1.75, -1.64, 22.5], [-7.35, 4.48, 20.47], [-8.27, 1.78, 20.48], [-6.45, -5.99, 30.76], [-9.25, -5.11, 30.78], [-7.38, -4.23, 28.74], [-8.32, -6.87, 28.75], [-6.45, -6.0, 26.67], [-9.25, -5.12, 26.67], [-7.38, -4.23, 24.65], [-8.32, -6.88, 24.63], [-6.49, -5.97, 22.62], [-9.28, -5.1, 22.58], [-7.48, -4.11, 20.52], [-8.4, -6.78, 20.53], [-8.32, -2.47, 30.76], [-3.65, -6.87, 30.78], [-9.25, -0.71, 28.74], [-10.19, -3.35, 28.75], [-8.32, -2.47, 26.67], [-3.65, -6.88, 26.67], [-9.27, -0.7, 24.63], [-10.22, -3.35, 24.63], [-8.32, -2.47, 22.68], [-3.67, -6.88, 22.55], [-9.05, -0.83, 20.51], [-10.2, -3.33, 20.57]], "relaxed_positions_A": [[-7.47, -5.3, 7.62], [-5.6, -2.66, 7.75], [-7.47, -2.64, 10.3], [-5.6, -5.28, 10.13], [-7.47, -5.28, 12.85], [-5.6, -2.64, 12.85], [-7.45, -2.71, 15.57], [-5.5, -5.38, 15.43], [-7.24, -5.68, 18.04], [-5.89, -3.09, 18.63], [-7.47, -0.01, 7.62], [-5.6, 2.63, 7.75], [-7.47, 2.64, 10.3], [-5.6, 0.0, 10.13], [-7.47, 0.0, 12.85], [-5.6, 2.64, 12.85], [-7.47, 2.82, 15.61], [-5.61, 0.02, 15.27], [-7.36, 0.09, 17.9], [-6.26, 3.04, 18.68], [-3.74, -5.3, 7.62], [-1.86, -2.66, 7.75], [-3.73, -2.64, 10.3], [-9.34, 0.0, 10.13], [-3.74, -5.28, 12.85], [-1.87, -2.64, 12.85], [-3.72, -2.68, 15.51], [-9.28, 0.07, 15.33], [-3.2, -4.95, 18.21], [-1.53, -2.15, 18.44], [-3.74, -0.01, 7.62], [-5.6, -7.94, 7.75], [-7.47, -7.93, 10.3], [-1.86, 0.0, 10.13], [-3.74, 0.0, 12.85], [-5.6, -7.93, 12.85], [-3.76, 2.61, 15.57], [-1.92, 0.03, 15.4], [-4.22, -0.65, 18.01], [-3.66, 2.06, 18.87], [-7.47, 5.27, 7.62], [-9.34, -2.66, 7.75], [-3.73, -7.93, 10.3], [-9.34, -5.28, 10.13], [0.0, 0.0, 12.85], [-9.34, -2.64, 12.85], [-3.56, -7.85, 15.42], [-9.35, -5.25, 15.52], [-4.37, -9.61, 18.17], [-8.85, -2.71, 18.57], [-4.64, -9.51, 30.89], [-3.7, 1.94, 30.91], [-5.57, -7.75, 28.87], [-2.77, 0.17, 28.87], [-4.64, -9.52, 26.8], [-3.7, 1.93, 26.8], [-5.57, -7.76, 24.74], [-2.75, 0.16, 24.74], [-4.65, -9.51, 22.67], [-3.69, 1.94, 22.6], [-5.53, -7.61, 20.51], [-2.69, 0.17, 20.58], [-2.77, -4.23, 30.89], [-5.57, -3.35, 30.91], [-3.7, -2.47, 28.87], [-4.64, -5.11, 28.87], [-2.77, -4.23, 26.8], [-5.57, -3.35, 26.8], [-3.69, -2.48, 24.73], [-4.64, -5.11, 24.74], [-2.79, -4.26, 22.64], [-5.6, -3.31, 22.67], [-3.64, -2.53, 20.49], [-4.96, -4.97, 20.63], [-4.64, -0.71, 30.89], [-7.44, 0.18, 30.91], [-5.57, 1.06, 28.87], [-6.51, -1.59, 28.87], [-4.64, -0.71, 26.8], [-7.44, 0.17, 26.8], [-5.55, 1.04, 24.74], [-6.49, -1.58, 24.75], [-4.56, -0.72, 22.7], [-7.4, 0.15, 22.65], [-5.56, 1.05, 20.57], [-6.43, -1.53, 20.62], [-6.51, 2.82, 30.89], [-1.84, -1.58, 30.91], [-7.44, 4.58, 28.87], [-8.37, 1.94, 28.87], [-6.51, 2.81, 26.8], [-1.83, -1.59, 26.8], [-7.45, 4.57, 24.74], [-8.38, 1.93, 24.73], [-6.49, 2.79, 22.74], [-1.8, -1.63, 22.62], [-7.43, 4.5, 20.65], [-8.31, 1.79, 20.54], [-6.51, -5.99, 30.89], [-9.31, -5.11, 30.91], [-7.44, -4.23, 28.87], [-8.37, -6.87, 28.87], [-6.51, -5.99, 26.8], [-9.31, -5.11, 26.8], [-7.44, -4.22, 24.77], [-8.38, -6.88, 24.76], [-6.54, -5.97, 22.75], [-9.34, -5.1, 22.72], [-7.57, -4.1, 20.68], [-8.4, -6.83, 20.72], [-8.38, -2.47, 30.89], [-3.7, -6.87, 30.91], [-9.31, -0.71, 28.87], [-10.24, -3.35, 28.87], [-8.37, -2.47, 26.8], [-3.7, -6.88, 26.8], [-9.33, -0.69, 24.75], [-10.27, -3.34, 24.76], [-8.4, -2.46, 22.8], [-3.73, -6.86, 22.63], [-9.1, -0.83, 20.62], [-10.26, -3.34, 20.67]], "largest_force_eV_per_A": 0.034}, "notes_on_the_results": {"warnings": ["The joined cell has rearranged, moving an atom of Zn in LaZn by 2.0 Å, and another search could end elsewhere."]}, "run_times": ["structure search with the learned potential PET-MAD and D3 (122 atoms): 185 s on 16 vCPUs (AMD EPYC).", "r²SCAN+rVV10 relaxation of a slab in our DFT code, 5 runs (50 to 122 atoms): 20 to 960 s each on 16 vCPUs (AMD EPYC, Intel Xeon).", "r²SCAN+rVV10 single point of a slab in our DFT code, 5 runs (50 to 122 atoms): 17 to 390 s each on 16 vCPUs (AMD EPYC, Intel Xeon)."]}